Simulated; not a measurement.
{"formula": "LaPtCuAl2", "space_group": "P4/nmm", "property": "Bader charges", "method": {"name": "r²SCAN, with Bader's analysis of the density", "program": "our DFT code", "known_error": "In our tests on over 100 crystals, our DFT code's and VASP's mean charges of an element differed by 0.01 e in the median, and by about 0.3 e at most, in perchlorates, where our DFT code's match a calculation with all the electrons."}, "notes": ["Sites are numbered by element in the order of the structure's list, and are given only where an element's atoms differ by 0.05 e or more.", "A Bader charge is not an oxidation state: in a salt it's usually smaller, and in an alloy it also counts how the atoms share the space.", "Our own script averages the atoms' charges, and gives any maximum of the density on a bond between two like atoms of a non-metal or metalloid to those atoms.", "Electrons between the atoms, as in an electride, count as an atom's unless the density has a maximum there.", "The values leave out spin–orbit coupling."], "values": {"mean_charges_e": {"La": 1.57, "Pt": -3.2, "Cu": -1.33, "Al": 1.48}, "charges_of_unlike_sites_e": {"Al1": 1.77, "Al2": 1.19}, "mean_basin_volumes_Å3": {"La": 21.6, "Pt": 34.4, "Cu": 21.3, "Al": 9.4}}, "structure": {"origin_choice": 2, "cell": {"a": 4.365, "c": 10.077}, "sites": [["La", "2c", 0.25, 0.25, 0.2435], ["Pt", "2c", 0.25, 0.25, 0.6317], ["Cu", "2a", 0.75, 0.25, 0], ["Al", "2b", 0.75, 0.25, 0.5], ["Al", "2c", 0.25, 0.25, 0.8806]], "relaxed_in": "r²SCAN", "starting_structure": "a calculated one from the Open Quantum Materials Database"}, "ground_state": {"method": "r²SCAN", "program": "our DFT code", "energy_above_hull_meV_per_atom": 22, "magnetic_order": "none"}, "run_times": {"this_property": ["Our DFT code, r²SCAN single point with Bader charges (10 atoms, 486 k-points): 36 s on 4 vCPUs (AMD EPYC)."]}}